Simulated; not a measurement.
{"formula": "LaRu2Ga3", "space_group": "P6/mmm", "property": "Bader charges", "method": {"name": "r²SCAN, with Bader's analysis of the density", "program": "our DFT code", "known_error": "In our tests on over 100 crystals, our DFT code's and VASP's mean charges of an element differed by 0.01 e in the median, and by about 0.3 e at most, in perchlorates, where our DFT code's match a calculation with all the electrons."}, "notes": ["A Bader charge is not an oxidation state: in a salt it's usually smaller, and in an alloy it also counts how the atoms share the space.", "Our own script averages the atoms' charges, and gives any maximum of the density on a bond between two like atoms of a non-metal or metalloid to those atoms.", "Electrons between the atoms, as in an electride, count as an atom's unless the density has a maximum there."], "caution": "The crystal's structure or ground state is in some doubt; see the notes after the results.", "structure": {"cell": {"a": 5.519, "c": 4.066}, "sites": [["La", "1a", 0, 0, 0], ["Ru", "2c", "1/3", "2/3", 0], ["Ga", "3g", 0.5, 0, 0.5]], "relaxed_in": "r²SCAN", "starting_structure": "a calculated one from the Alexandria database"}, "values": {"mean_charges_e": {"La": 1.37, "Ru": -0.74, "Ga": 0.04}, "mean_basin_volumes_Å3": {"La": 22.2, "Ru": 19.1, "Ga": 15.6}}, "ground_state": {"method": "r²SCAN", "program": "our DFT code", "energy_above_hull_meV_per_atom": 81, "magnetic_order": "antiferromagnetic", "kind_of_order_is_decided_in_this_method": false}, "notes_on_the_results": {"notes": ["The remaining notes are on the crystal's structure and ground state.", "The crystal lies 81 meV per atom above another structure of this formula, one from Alexandria in space group Cmcm.", "The magnetic order is undecided, since the lowest states are too close to rank with confidence. DFT often gives a metal weak moments that the real one lacks, so this one's may not be real."]}, "run_times": {"this_property": ["Our DFT code, r²SCAN single point with Bader charges (24 atoms, 243 k-points, spin-polarised): 53 s on 16 vCPUs (Intel Xeon)."]}}